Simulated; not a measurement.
{"formula": "NbVMo3", "space_group": "Cmcm", "property": "plasma frequency and Fermi velocity", "method": {"name": "r²SCAN", "program": "The DFT code and BoltzTraP2 26.3.1", "known_error": "In our tests on 28 metals, its plasma frequencies missed the measured ones by 13% in the median and were mostly too high, most of all in the magnets Fe and FeSn, at 1.7 and 2.6 times the measured."}, "notes": ["BoltzTraP2 interpolated the bands from 1625 irreducible k-points. The sums over the Fermi surface are at 300 K, without spin–orbit coupling. The plasma frequency is Drude's, unscreened. All electrons are taken to have one mean free path λ, which isn't calculated. Correlations that make electrons heavier are left out."], "structure": {"cell": {"a": 4.443, "b": 15.691, "c": 4.452}, "sites": [["Nb", "4c", 0, 0.0527, 0.25], ["V", "4c", 0, 0.2493, 0.25], ["Mo", "4c", 0, 0.4466, 0.25], ["Mo", "4c", 0, 0.6537, 0.25], ["Mo", "4c", 0, 0.8472, 0.25]], "relaxed_in": "r²SCAN", "starting_structure": "a calculated one from the Alexandria database"}, "values": {"plasma_frequency_eV": 6.79, "rms_fermi_velocity_1e5_m_per_s": 6.94, "resistivity_times_mean_free_path_1e-16_ohm_m2": 8.01, "lowest_plasma_frequency_eV": 6.07, "highest_plasma_frequency_eV": 7.28, "resistivity_times_mean_free_path_along_best_axis_1e-16_ohm_m2": 7.12, "resistivity_times_mean_free_path_along_worst_axis_1e-16_ohm_m2": 9.89}, "ground_state": {"method": "r²SCAN", "program": "dft", "energy_above_hull_meV_per_atom": 33, "magnetic_order": "none"}, "notes_on_the_results": {"notes": ["The plasma frequency is 7.28 eV along c, 6.97 along a and 6.07 along b, with a root mean square of 6.79. On their own k-mesh, these sums have 0.57 states per eV and atom at the Fermi level.", "The resistivity times λ is 7.12 × 10⁻¹⁶ Ω m² along c, 7.52 along a and 9.89 along b, with a harmonic mean of 8.01."]}, "run_times": {"this_property": ["r²SCAN single point with band energies, 8 runs (10 atoms, 280 k-points): from 9 s (bands at 240 k-points) to 29 s (bands at 320 k-points) on 16 vCPUs, summing to 2.4 min.", "BoltzTraP2, band interpolation and Boltzmann transport, 4 runs (10 atoms): from 8 s (9 bands, 112 irreducible k-points) to 25 s (10 bands, 1,625 irreducible k-points) on 4 vCPUs (AMD EPYC), summing to 54 s.", "Together these used 42 vCPU-minutes."]}}